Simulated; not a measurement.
{"formula": "Zn(AsF6)2", "space_group": "P-1", "property": "large polarons", "method": {"name": "r²SCAN+rVV10, by Fröhlich's model and Feynman's solution of it, from the band masses, the Born charges and the vibrations at Γ, with the response to a field in r²SCAN", "program": "dft", "known_error": "In our tests on six simple semiconductors and halides, the electrons' coupling lay within 20% of the value that follows from measurements in five (listed by Devreese, arXiv:cond-mat/0004497) and was half of it in CuCl (whose measured phonon we took from memory), and holes, edges of d or f bands and compounds of Pb, Bi or Po weren't tested."}, "notes": ["Spin–orbit coupling is left out. Where an edge is made of the levels of As, other than s levels, it can change that carrier's mass severalfold, and the other values change with the mass.", "Masses are in electron masses, at the polar phonons' energy from each band edge, and α is the Fröhlich coupling. The model leaves out short-range forces, which can trap a carrier whatever its α.", "Here k is in the reciprocal vectors of the cell that is given.", "The remaining notes are on the crystal's structure and ground state.", "The gap of a halide in r²SCAN+rVV10 is typically 25 to 35% too narrow, by our tests."], "structure": {"cell": {"a": 4.804, "b": 5.192, "c": 8.325, "alpha": 74.56, "beta": 89.83, "gamma": 62.46}, "sites": [["Zn", "1a", 0, 0, 0], ["As", "2i", 0.2598, 0.5072, 0.7388], ["F", "2i", 0.0206, 0.2723, 0.4304], ["F", "2i", 0.0051, 0.7221, 0.8674], ["F", "2i", 0.0758, 0.2701, 0.7987], ["F", "2i", 0.437, 0.7295, 0.7132], ["F", "2i", 0.4753, 0.7338, 0.0648], ["F", "2i", 0.4846, 0.736, 0.3586]], "relaxed_in": "r²SCAN+rVV10", "starting_structure": "a guess, made by putting other elements into another crystal's structure, and relaxing or resizing it with learned potentials"}, "values": {"electron_frohlich_coupling": 3.58, "electron_polaron_binding_meV": 193, "electron_polaron_mass_m_e": 1.7, "hole_frohlich_coupling": null, "hole_polaron_binding_meV": null, "hole_polaron_mass_m_e": null, "mean_longitudinal_polar_phonon_meV": 51}, "ground_state": {"method": "r²SCAN+rVV10", "program": "dft", "energy_above_hull_meV_per_atom": 0, "magnetic_order": "none"}, "notes_on_the_results": {"notes": ["ε∞ is 2.18 and ε₀ is 4.69, and 1/ε∞ − 1/ε₀, as a mean over directions, is 0.244. The longitudinal polar modes that screen most lie between 25 and 97 meV. One mean stands for them only roughly.", "Electrons, at Γ: the conductivity mass is 0.75, and α uses ⟨√m⟩² = 0.75. Summed over the polar modes, α is 3.58, and with a mean phonon of 51 meV the length √(ħ/2mω) is 9.9 Å. The polaron is bound by 193 meV, and its mass is 1.7.", "Holes, at the zone-boundary point k = (0.5, 0, −0.5): the conductivity mass is 5.3, and α uses ⟨√m⟩² = 7.1. Summed over the polar modes, α is 10.99, and with a mean phonon of 52 meV the length √(ħ/2mω) is 3.2 Å. The polaron is bound by 808 meV, and its mass is 2300. With the band's anisotropy, the coupling is taken to add to the polaron's mass as α = 13.22 would in a round band. By direction and band, the masses run from about 3.1 to 17 or more, so one mass stands for them only roughly. The polaron's binding and mass are unsure, since so strongly coupled a carrier may well trap itself and hop, which a large polaron's model doesn't describe. None of these numbers for the holes counts as a value, since in r²SCAN+rVV10 another valley at the zone-boundary point k = (0.5, 0.5, 0.5), or a flat stretch of the band, lies within 0.05 eV of their edge, and the model leaves that out."]}, "run_times": {"this_property": ["r²SCAN+rVV10 finite-difference Γ-point phonons with their ground state (15 atoms, 60 k-points): 99 s on 16 vCPUs (AMD EPYC).", "r²SCAN DFPT permittivity and Born charges with their ground state (15 atoms, 60 k-points, further k-points of its own for the field's response): 21 s on 16 vCPUs (AMD EPYC).", "r²SCAN+rVV10 single point with band energies, 5 runs (15 atoms, 60 k-points): from 6 s (bands at 30 k-points) to 18 s (bands at 189 k-points) on 16 vCPUs (AMD EPYC), summing to 49 s.", "Together these used 45 vCPU-minutes."]}}